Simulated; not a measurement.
{"formula": "Cs2SiP2", "space_group": "Ibam", "property": "infrared spectrum", "method": {"name": "r²SCAN+rVV10, from the harmonic vibrations at Γ and the Born charges, with the response to a field in r²SCAN", "program": "dft", "known_error": "In our tests of r²SCAN on 200 measured infrared and Raman lines of 41 crystals, half of the frequencies were within 1.6% and nine in ten within 7%, soft ones worst, but no intensity was compared with a measurement."}, "notes": ["By symmetry, the optical modes are 4Ag + 5B1g + 3B2g + 3B3g, seen in Raman spectra alone; 2B1u + 4B2u + 4B3u, seen in infrared spectra alone; and 2Au, seen in neither.", "Only a few kinds of bond are examined in naming a mode's motion, so it may also stretch others.", "The lines are at their harmonic, transverse frequencies. Stability away from Γ wasn't calculated. Intensities are areas, averaged over directions and for a mole of the formula as it's written. A relative one has the largest as 100, and is null where symmetry forbids the line. Brackets give the direction of the field that is absorbed. Only the main shares of the kinetic energy are given.", "The remaining notes are on the crystal's structure and ground state.", "The gap in r²SCAN+rVV10 is typically 20 to 30% too narrow, by our tests."], "structure": {"cell": {"a": 7.413, "b": 14.144, "c": 6.171}, "sites": [["Cs", "8j", 0.1624, 0.351, 0], ["Si", "4a", 0, 0, 0.25], ["P", "8j", 0.153, 0.0874, 0]], "relaxed_in": "r²SCAN+rVV10", "starting_structure": "a measured one from the Crystallography Open Database"}, "values": {"infrared_active_lines": 10, "strongest_line_cm-1": 414, "its_intensity_km_per_mol": 1225, "total_intensity_km_per_mol": 1783, "highest_polar_longitudinal_frequency_cm-1": 482, "lines": [{"frequency_cm-1": 43, "symmetry": "B3u (∥ a)", "relative_intensity": 0, "raman_active": false, "kinetic_energy": "Cs 91%"}, {"frequency_cm-1": 44, "symmetry": "B1g", "relative_intensity": null, "raman_active": true, "kinetic_energy": "Cs 98%"}, {"frequency_cm-1": 51, "symmetry": "B3g", "relative_intensity": null, "raman_active": true, "kinetic_energy": "Cs 100%"}, {"frequency_cm-1": 54, "symmetry": "Ag", "relative_intensity": null, "raman_active": true, "kinetic_energy": "Cs 97%"}, {"frequency_cm-1": 59, "symmetry": "B2u (∥ b)", "relative_intensity": 0, "raman_active": false, "kinetic_energy": "Cs 89%"}, {"frequency_cm-1": 66, "symmetry": "B1g", "relative_intensity": null, "raman_active": true, "kinetic_energy": "Cs 99%"}, {"frequency_cm-1": 69, "symmetry": "Au", "relative_intensity": null, "raman_active": false, "kinetic_energy": "Cs 100%"}, {"frequency_cm-1": 72, "symmetry": "B2g", "relative_intensity": null, "raman_active": true, "kinetic_energy": "Cs 100%"}, {"frequency_cm-1": 78, "symmetry": "Ag", "relative_intensity": null, "raman_active": true, "kinetic_energy": "Cs 99%"}, {"frequency_cm-1": 95, "symmetry": "B1u (∥ c)", "relative_intensity": 6, "raman_active": false, "kinetic_energy": "P 49%, Si 26%, Cs 25%"}, {"frequency_cm-1": 107, "symmetry": "B1g", "relative_intensity": null, "raman_active": true, "kinetic_energy": "P 98%"}, {"frequency_cm-1": 109, "symmetry": "B3u (∥ a)", "relative_intensity": 9, "raman_active": false, "kinetic_energy": "P 50%, Cs 34%, Si 16%"}, {"frequency_cm-1": 119, "symmetry": "B2u (∥ b)", "relative_intensity": 8, "raman_active": false, "kinetic_energy": "P 44%, Cs 36%, Si 21%"}, {"frequency_cm-1": 143, "symmetry": "Ag", "relative_intensity": null, "raman_active": true, "kinetic_energy": "P 96%"}, {"frequency_cm-1": 167, "symmetry": "B2u (∥ b)", "relative_intensity": 0, "raman_active": false, "kinetic_energy": "P 94%"}, {"frequency_cm-1": 195, "symmetry": "B3u (∥ a)", "relative_intensity": 0, "raman_active": false, "kinetic_energy": "P 89%"}, {"frequency_cm-1": 208, "symmetry": "B2g", "relative_intensity": null, "raman_active": true, "kinetic_energy": "P 53%, Si 47%"}, {"frequency_cm-1": 214, "symmetry": "B3g", "relative_intensity": null, "raman_active": true, "kinetic_energy": "P 57%, Si 43%"}, {"frequency_cm-1": 291, "symmetry": "B1g", "relative_intensity": null, "raman_active": true, "kinetic_energy": "P 68%, Si 32%"}, {"frequency_cm-1": 329, "symmetry": "Au", "relative_intensity": null, "raman_active": false, "kinetic_energy": "P 100%"}, {"frequency_cm-1": 365, "symmetry": "Ag", "relative_intensity": null, "raman_active": true, "kinetic_energy": "P 100%", "motion": "stretches Si–P"}, {"frequency_cm-1": 385, "symmetry": "B3g", "relative_intensity": null, "raman_active": true, "kinetic_energy": "Si 57%, P 43%", "motion": "stretches Si–P"}, {"frequency_cm-1": 387, "symmetry": "B2g", "relative_intensity": null, "raman_active": true, "kinetic_energy": "Si 53%, P 46%", "motion": "stretches Si–P"}, {"frequency_cm-1": 414, "symmetry": "B1u (∥ c)", "relative_intensity": 100, "raman_active": false, "kinetic_energy": "Si 66%, P 34%", "motion": "stretches Si–P"}, {"frequency_cm-1": 455, "symmetry": "B3u (∥ a)", "relative_intensity": 10, "raman_active": false, "kinetic_energy": "Si 62%, P 38%", "motion": "stretches Si–P"}, {"frequency_cm-1": 471, "symmetry": "B2u (∥ b)", "relative_intensity": 11, "raman_active": false, "kinetic_energy": "Si 63%, P 37%", "motion": "stretches Si–P"}, {"frequency_cm-1": 475, "symmetry": "B1g", "relative_intensity": null, "raman_active": true, "kinetic_energy": "Si 68%, P 32%", "motion": "stretches Si–P"}]}, "ground_state": {"method": "r²SCAN+rVV10", "program": "dft", "energy_above_hull_meV_per_atom": 0, "magnetic_order": "none"}, "notes_on_the_results": {"notes": ["The Born charges, as means over directions and each element's atoms, are 1.32 for Cs, 1.85 for Si and −2.24 for P. A line's dipole needn't follow from the mean Born charges, since their principal values run from 1.01 to 1.63 for Cs, from 0.72 to 4.07 for Si and from −3.34 to −1.21 for P."]}, "run_times": {"this_property": ["r²SCAN+rVV10 finite-difference Γ-point phonons with their ground state (10 atoms, 48 k-points): 53 s on 16 vCPUs (Intel Xeon).", "r²SCAN DFPT permittivity and Born charges with their ground state (10 atoms, 48 k-points, further k-points of its own for the field's response): 18 s on 16 vCPUs (AMD EPYC).", "Together these used 19 vCPU-minutes."]}}